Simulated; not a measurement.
{"formula": "BaSc2Sb2O", "space_group": "P4/mmm", "property": "phonon-limited electrical resistivity", "method": {"name": "Harmonic phonons and their coupling to the electrons by linear response in r²SCAN, without spin–orbit coupling, and then the Boltzmann equation, whose result our own script scales to the converged plasma energy", "program": "dft", "known_error": "In our tests it gave 0.35 to 1.6 times the measured resistivities of 37 compounds, and typically 0.85 times."}, "notes": ["The mesh of phonons stands for a supercell 12 Å wide. The electrons' smearing of 0.4 eV, with which the phonons were calculated, can hide a weak charge-density wave. For the sums over the Fermi surface, the phonons and their coupling were interpolated onto a much denser mesh.", "The resistivity that is given without an axis is the inverse of the conductivity's mean over directions, the mean free path is a mean too, and the plasma energy a root mean square.", "In our tests on 20 superconductors, λ in r²SCAN was typically 1.5 times the value inferred from experiment."], "caution": "Some of these results are doubtful; see the notes after them.", "structure": {"cell": {"a": 4.361, "c": 7.816}, "sites": [["Ba", "1a", 0, 0, 0], ["Sc", "2e", 0, 0.5, 0.5], ["Sb", "2h", 0.5, 0.5, 0.2415], ["O", "1b", 0, 0, 0.5]], "relaxed_in": "r²SCAN+rVV10", "starting_structure": "a calculated one from the Alexandria database"}, "values": {"resistivity_300K_microohm_cm": 57, "resistivity_by_axis_300K_microohm_cm": {"a": 100, "c": 30}, "resistivity_rise_300K_percent_per_K": 0.39, "resistivity_77K_microohm_cm": 6.9, "resistivity_of_8nm_wire_along_best_of_three_axes_300K_microohm_cm": 56, "current_weighted_mean_free_path_300K_nm": 13, "drude_lifetime_300K_fs": 27, "electronic_thermal_conductivity_by_wiedemann_franz_300K_W_per_m_K": 13, "plasma_energy_eV": 1.8, "plasma_energy_by_axis_eV": {"a": 1.4, "c": 2.4}, "root_mean_square_fermi_speed_1e6_m_per_s": 0.47, "states_of_both_spins_at_fermi_level_per_eV_per_atom": 0.14, "electron_phonon_coupling_lambda": 0.16, "transport_electron_phonon_coupling": 0.17, "phonon_energy_below_which_half_of_the_transport_coupling_lies_meV": 22, "phonon_energy_below_which_half_of_the_resistivity_at_77K_lies_meV": 14}, "ground_state": {"method": "r²SCAN+rVV10", "program": "dft", "energy_above_hull_meV_per_atom": 20, "magnetic_order": "none"}, "notes_on_the_results": {"notes": ["The values aren't for the structure given, but for the one to which it relaxes again in r²SCAN without dispersion forces, where its volume is 1.7% larger.", "In μΩ cm, the resistivity is 1207 times the transport coupling, λ_tr, over the square of the plasma energy in eV, times 0.91 for how fully 300 K excites the phonons, and times 0.99 for the rest: the current favours the states that scatter least, and the bands change within kT of the Fermi level. The rise with temperature and the value at 77 K are by Ziman's formula, which at 77 K lay 10 to 80% above the full Boltzmann equation in our tests.", "The wire is a square one along c, the best of three directions at right angles, whose walls scatter every electron diffusely. Wires in other directions may differ: in our two tests on cubic metals, they gave up to 7% more in NiAl, and about twice as much in ReO₃.", "The mean free path isn't scaled to the converged plasma energy, and its convergence with the mesh for the Fermi surface wasn't checked. With an eighth of the points on the mesh for the Fermi surface, the resistivity comes out 4% lower, and changes by up to 6% along single directions, and the wire's differs by 3%. That is usually mostly the coarser mesh's own error, and no error bar. The full mesh's density of states is within 3% of the converged one. The phonons' own mesh wasn't refined. At q = (0, 0, 0.5), q = (0.5, 0, 0.5) and q = (0.5, 0.5, 0.5) in the reciprocal axes of the cell that is given, where a distortion would double the primitive cell, the phonons are merely interpolated, so an instability there could be missed."]}, "run_times": {"this_property": ["r²SCAN single point, 2 runs (6 atoms): 9 s (64 k-points) and 22 s (576 k-points) on 4 vCPUs (Intel Xeon).", "r²SCAN relaxation (6 atoms, 294 k-points, 5 steps): 21 s on 4 vCPUs (Intel Xeon).", "r²SCAN DFPT electron–phonon coupling with its ground state, Boltzmann resistivity and Eliashberg equations (6 atoms, 216 k-points, 8-point q-mesh, 4,096-point fine k- and q-mesh): 31 min on 16 vCPUs (Intel Xeon).", "Together these used 8.3 vCPU-hours."]}}